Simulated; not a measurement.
{"formula": "KLi3Ca4Cl12", "space_group": "Im-3", "property": "Bader charges", "method": {"name": "r²SCAN+rVV10, with Bader's analysis of the density", "program": "our DFT code", "known_error": "In our tests on over 100 crystals, our DFT code's and VASP's mean charges of an element differed by 0.01 e in the median, and by about 0.3 e at most, in perchlorates, where our DFT code's match a calculation with all the electrons."}, "notes": ["A Bader charge is not an oxidation state: in a salt it's usually smaller, and in an alloy it also counts how the atoms share the space.", "Our own script averages the atoms' charges, and gives any maximum of the density on a bond between two like atoms of a non-metal or metalloid to those atoms.", "The remaining notes are on the crystal's structure and ground state.", "The gap of a halide in r²SCAN+rVV10 is typically 25 to 35% too narrow, by our tests."], "values": {"mean_charges_e": {"K": 0.89, "Li": 0.92, "Ca": 1.6, "Cl": -0.84}, "mean_basin_volumes_Å3": {"K": 23.0, "Li": 4.4, "Ca": 12.8, "Cl": 34.2}}, "structure": {"cell": {"a": 9.99}, "sites": [["K", "2a", 0, 0, 0], ["Li", "6b", 0, 0.5, 0.5], ["Ca", "8c", 0.25, 0.25, 0.25], ["Cl", "24g", 0, 0.1695, 0.3159]], "relaxed_in": "r²SCAN+rVV10", "starting_structure": "a calculated one from the Alexandria database"}, "ground_state": {"method": "r²SCAN+rVV10", "program": "our DFT code", "energy_above_hull_meV_per_atom": 52, "magnetic_order": "none"}, "run_times": {"this_property": ["Our DFT code, r²SCAN+rVV10 single point with Bader charges (20 atoms, 5×5×5 k-mesh): 6 s on 16 vCPUs (Intel Xeon)."]}}